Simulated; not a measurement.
{"formula": "ZnBeSe2", "space_group": "Cm", "property": "elastic stiffness", "method": {"name": "r²SCAN, from the stresses under strains of about 1% with the atoms relaxed, at 0 K", "program": "dft", "known_error": "In our tests of r²SCAN on semiconductors and insulators without moments, the bulk modulus was typically 6% from the measured one (167 crystals), and the shear modulus 4%, mostly too high (57)."}, "notes": ["The constants are the independent ones, in Voigt's notation, with x along a and y in the plane of a and b.", "The first three moduli are a polycrystal's, as Hill's means of Reuss's and Voigt's bounds, and they give the sound speeds and the Debye temperature. The hydrostatic bulk modulus is a single crystal's, in the limit of zero pressure. The minimum conductivity is Cahill's estimate of what vibrations alone would carry in the same solid fully disordered, at high temperature, and isn't the crystal's.", "An elastically stable crystal can still have unstable vibrations.", "The remaining notes are on the crystal's structure and ground state.", "The gap in r²SCAN is typically 20 to 30% too narrow, by our tests."], "structure": {"cell": {"a": 12.651, "b": 3.815, "c": 6.663, "beta": 99.62}, "sites": [["Zn", "2a", 0, 0, 0], ["Zn", "2a", 0.244, 0, 0.7361], ["Be", "2a", 0.4933, 0, 0.4861], ["Be", "2a", 0.7489, 0, 0.2486], ["Se", "2a", 0.1955, 0, 0.0757], ["Se", "2a", 0.4391, 0, 0.7872], ["Se", "2a", 0.6731, 0, 0.5305], ["Se", "2a", 0.9292, 0, 0.3205]], "relaxed_in": "r²SCAN", "starting_structure": "a calculated one from the Alexandria database"}, "values": {"bulk_modulus_GPa": 71.7, "shear_modulus_GPa": 40.8, "young_modulus_GPa": 103, "poisson_ratio": 0.26, "elastically_stable": true, "elastic_constants_GPa": {"C11": 141, "C12": 31.5, "C13": 42.8, "C22": 130, "C23": 49.0, "C33": 128, "C44": 47.8, "C55": 42.5, "C66": 31.8, "C15": 4.0, "C25": 9.6, "C35": -14.4, "C46": 9.8}, "density_g_per_cm3": 4.87, "hydrostatic_bulk_modulus_GPa": 71.7, "bulk_modulus_bounds_GPa": [71.7, 71.7], "shear_modulus_bounds_GPa": [38.7, 42.8], "universal_anisotropy_index": 0.53, "bulk_over_shear_modulus": 1.76, "young_moduli_along_x_y_z_GPa": [124, 105, 94.4], "linear_compressibilities_along_x_y_z_per_TPa": [4.67, 4.92, 4.36], "longitudinal_sound_speed_km_per_s": 5.09, "transverse_sound_speed_km_per_s": 2.89, "mean_sound_speed_km_per_s": 3.22, "debye_temperature_K": 354, "minimum_lattice_thermal_conductivity_W_per_m_K": 0.83}, "ground_state": {"method": "r²SCAN", "program": "dft", "energy_above_hull_meV_per_atom": 19, "magnetic_order": "none"}, "run_times": {"this_property": ["r²SCAN relaxation in a fixed cell for the elastic constants, 8 runs (8 atoms, 128 k-points): from 9 s (3 steps) to 16 s (4 steps) on 16 vCPUs (AMD EPYC), summing to 1.7 min."]}}